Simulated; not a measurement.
{"material": "amorphous Mg₀.₆Sc₀.₄O₁.₂ on monolayer MoTe₂", "family": "amorphous insulators on monolayer channels", "design": {"channel": "MoTe2", "host": "Mg", "guest": "Sc", "share": 0.4, "nitrogen": 0}, "what": "one periodic stack of amorphous Mg₀.₆Sc₀.₄O₁.₂ and monolayer MoTe₂, with two interfaces", "formula": "Mg45Mo12Sc30H8O94Te24", "method": "A stack is periodic, with one perfect trigonal prismatic sheet of 12 formula units between the two faces of a film of the insulator. The film was melted and quenched alone by the learned potential PET-MAD, with every mass set to 25 u, and four hydrogens on each face, which extra anions balance (two H₂O in an oxide). Restraints kept it within 21 Å, the anions apart, and each hydrogen on an anion near its face. That potential, with D3's dispersion, laid the sheet on the film and set the stack's height. Then r²SCAN+rVV10 relaxed its atoms for up to about eight steps at Γ, and r²SCAN at one other k-point lined up the sheet and the film's middle by the potentials at their atoms. The insulator's edges are medians over 6 cells of the glass alone, which PET-MAD quenched and r²SCAN relaxed. They are from PBE0 with 1/ε∞ of exact exchange, in one snapshot of PET-MAD's zero-point and 300 K vibrations. The sheet is cut from the 2H crystal, as r²SCAN+rVV10 relaxes that. Its edges are the free sheet's in HSE06, each moved as spin–orbit coupling moves r²SCAN's. The code is our DFT code, but for the crystal, the spin–orbit shifts and the glass's ε∞, which are VASP's.", "check_against_measurements": {"summary": "This method failed its check, against 20 barriers for holes by photoemission on MoS₂ and WS₂ of one or more layers. A change of insulator was 1.31 eV off (root mean square), where 0.5 was allowed and predicting no change gives 1.28. The values were 1.0 eV off, and the worst, one each of TiO₂ and ZnO, 2.5 eV. Three changes of channel on silica were 0.95 eV off, against 0.57. Six conduction edges by internal photoemission were from 0.4 eV too low to 1.4 eV too high. These figures are from before hydrogen was tethered to the anions in the melt. The channel's gap, which the barrier for electrons subtracts, is unchecked, as are the density, the permittivity and the bonds.", "properties": {}}, "caveats": ["The barriers rest on the dipoles of the film's faces, which the potential and the assumed amount of hydrogen set, and the standard errors leave that out. The potential feels no long-range field, and nothing keeps a film unpolarised. So a stack's barriers are for the film's middle, between faces whose own can differ by 2 eV. An insulator that is grown on a sheet may meet it quite differently, and its screening of the sheet's gap isn't included.", "A stack has a gap if r²SCAN gives it over 0.3 eV at its one k-point. The others are averaged in, and the mean is unsound if they are the majority.", "By our own rule, a cell is partly crystallised if its cations' strongest Bragg peak is over half a perfect crystal's. Glassy ones have 0.15 to 0.4 of it, and some lie between.", "The hybrid's gaps of these glasses can miss those of real films by about 2 eV either way. Silica's is 9.9 eV against a measured 8.9 (Afanas'ev and Stesmans, 2000).", "The quick quench leaves defects in some films, such as molecules of water, or silicon with under four anions."], "this_stack": {"electron_barrier_ev": 2.834, "hole_barrier_ev": 1.665, "r2scan_gap_at_one_k_point_ev": 1.515}, "mean_of_all_stacks": {"electron_barrier_ev": 2.677, "hole_barrier_ev": 1.82, "percent_with_a_gap": 100.0}, "partly_crystallised": false, "strongest_bragg_peak_of_the_cations": 0.24, "closest_pair_across_without_hydrogen": {"atoms": "Te–O", "angstrom": 2.98}, "hydrogens_on_no_anion": 0, "oxygens_with_two_or_more_hydrogens": 0, "quench_ps": 14.7, "structure_from_learned_potential": {"lattice_angstrom": [[12.271, 0.0, 0.0], [-6.135, 10.627, 0.0], [0.0, 0.0, 25.325]], "sites_fractional": [["Mo", 0.1496, 0.6647, 0.0657], ["Te", 0.8161, 0.3319, 0.9955], ["Te", 0.8174, 0.3317, 0.1376], ["Mo", 0.3166, 0.9982, 0.0666], ["Te", 0.9819, 0.6633, 0.9948], ["Te", 0.9846, 0.6645, 0.1379], ["Mo", 0.1494, 0.1645, 0.0671], ["Te", 0.8164, 0.8291, 0.995], ["Te", 0.816, 0.8303, 0.1382], ["Mo", 0.3153, 0.4973, 0.0649], ["Te", 0.9832, 0.1638, 0.9958], ["Te", 0.9825, 0.1647, 0.1374], ["Mo", 0.4831, 0.8356, 0.0651], ["Te", 0.1483, 0.4972, 0.9944], ["Te", 0.1503, 0.498, 0.1365], ["Mo", 0.4812, 0.3289, 0.0681], ["Te", 0.1491, 0.9973, 0.9959], ["Te", 0.1492, 0.9971, 0.1373], ["Mo", 0.6507, 0.666, 0.0671], ["Te", 0.3158, 0.3266, 0.9961], ["Te", 0.3158, 0.3333, 0.1379], ["Mo", 0.8164, 0.9965, 0.0665], ["Te", 0.4859, 0.6693, 0.9964], ["Te", 0.4802, 0.6668, 0.1345], ["Mo", 0.6502, 0.1654, 0.0668], ["Te", 0.3152, 0.8323, 0.9946], ["Te", 0.3165, 0.8311, 0.1369], ["Mo", 0.8178, 0.4986, 0.0671], ["Te", 0.4833, 0.1646, 0.9962], ["Te", 0.4826, 0.1634, 0.1386], ["Mo", 0.9821, 0.8295, 0.0666], ["Te", 0.6469, 0.4955, 0.9985], ["Te", 0.6501, 0.4977, 0.1376], ["Mo", 0.9831, 0.3314, 0.0663], ["Te", 0.6525, 0.0006, 0.9947], ["Te", 0.6497, 0.9977, 0.1371], ["Mg", 0.0785, 0.0237, 0.8231], ["O", 0.4, 0.1765, 0.7133], ["O", 0.0269, 0.6504, 0.8371], ["O", 0.9449, 0.5015, 0.6713], ["O", 0.9923, 0.547, 0.4196], ["Mg", 0.2681, 0.7216, 0.3225], ["O", 0.9322, 0.2575, 0.3678], ["Sc", 0.5381, 0.5009, 0.4547], ["Mg", 0.7427, 0.6919, 0.2618], ["O", 0.0877, 0.9141, 0.3719], ["O", 0.4563, 0.0487, 0.6191], ["O", 0.9976, 0.9765, 0.6203], ["O", 0.4021, 0.0565, 0.4643], ["Mg", 0.5084, 0.0859, 0.6978], ["O", 0.3567, 0.8439, 0.5477], ["Sc", 0.3115, 0.5263, 0.7692], ["O", 0.8186, 0.8877, 0.728], ["O", 0.869, 0.3184, 0.5857], ["Mg", 0.4879, 0.676, 0.8545], ["O", 0.8203, 0.4378, 0.504], ["O", 0.7279, 0.5403, 0.8756], ["O", 0.8572, 0.1314, 0.471], ["O", 0.0535, 0.1113, 0.7176], ["O", 0.0913, 0.6916, 0.3191], ["Mg", 0.0294, 0.2947, 0.8133], ["O", 0.5762, 0.6291, 0.23], ["O", 0.3009, 0.6333, 0.4711], ["O", 0.4501, 0.4875, 0.6307], ["Mg", 0.1352, 0.1192, 0.5634], ["Sc", 0.5174, 0.9, 0.776], ["O", 0.9652, 0.858, 0.8628], ["O", 0.5702, 0.6742, 0.4257], ["O", 0.8152, 0.0612, 0.662], ["Sc", 0.4848, 0.3878, 0.6828], ["O", 0.8141, 0.8891, 0.4125], ["Sc", 0.4274, 0.176, 0.7919], ["Mg", 0.5425, 0.6472, 0.5902], ["O", 0.6581, 0.483, 0.7105], ["Mg", 0.0172, 0.1461, 0.6412], ["Mg", 0.3967, 0.3647, 0.5641], ["Mg", 0.2087, 0.2293, 0.7534], ["Mg", 0.827, 0.0269, 0.5372], ["O", 0.7186, 0.5775, 0.4796], ["O", 0.1014, 0.4846, 0.7892], ["O", 0.6734, 0.7964, 0.849], ["O", 0.4781, 0.5576, 0.7992], ["Mg", 0.525, 0.9426, 0.581], ["Sc", 0.0558, 0.6996, 0.6638], ["O", 0.8718, 0.6682, 0.3819], ["O", 0.2639, 0.167, 0.8174], ["Mg", 0.6754, 0.7379, 0.7691], ["Sc", 0.6422, 0.8305, 0.3787], ["Mg", 0.7873, 0.9786, 0.8447], ["Mg", 0.8379, 0.2312, 0.6563], ["O", 0.4576, 0.2747, 0.612], ["Mg", 0.9313, 0.4708, 0.8275], ["O", 0.412, 0.5266, 0.3257], ["O", 0.3272, 0.1706, 0.387], ["Sc", 0.3806, 0.3543, 0.3423], ["O", 0.6002, 0.4065, 0.3966], ["O", 0.7185, 0.4554, 0.6069], ["Mg", 0.751, 0.755, 0.468], ["O", 0.4652, 0.778, 0.3401], ["Mg", 0.6582, 0.42, 0.5308], ["O", 0.0578, 0.3947, 0.2844], ["Sc", 0.2966, 0.1211, 0.642], ["Mg", 0.1424, 0.1031, 0.3554], ["Sc", 0.3821, 0.384, 0.8377], ["Mg", 0.0485, 0.2216, 0.4862], ["O", 0.5214, 0.7978, 0.6208], ["O", 0.7038, 0.7827, 0.3161], ["O", 0.9667, 0.0477, 0.3294], ["O", 0.5157, 0.3467, 0.8155], ["O", 0.2296, 0.7387, 0.6363], ["O", 0.3714, 0.7212, 0.8126], ["O", 0.7847, 0.3979, 0.7818], ["O", 0.2062, 0.2808, 0.3172], ["Sc", 0.5092, 0.9642, 0.3518], ["O", 0.9983, 0.1694, 0.5617], ["Sc", 0.5226, 0.2217, 0.4241], ["Sc", 0.0061, 0.9244, 0.6953], ["Mg", 0.8797, 0.8156, 0.5848], ["Mg", 0.1204, 0.8632, 0.3011], ["Sc", 0.8983, 0.8571, 0.3482], ["O", 0.4696, 0.2945, 0.293], ["Sc", 0.0141, 0.445, 0.353], ["O", 0.5368, 0.0978, 0.7821], ["O", 0.2143, 0.3551, 0.808], ["Mg", 0.2722, 0.2448, 0.4478], ["O", 0.4906, 0.0148, 0.2673], ["Mg", 0.2367, 0.8955, 0.7303], ["Sc", 0.3518, 0.8234, 0.4706], ["O", 0.4798, 0.3113, 0.4933], ["O", 0.7125, 0.0311, 0.7896], ["Sc", 0.4291, 0.137, 0.535], ["O", 0.9307, 0.7802, 0.2816], ["O", 0.8967, 0.3043, 0.8553], ["Mg", 0.3782, 0.75, 0.6771], ["O", 0.0971, 0.3928, 0.4923], ["Sc", 0.2651, 0.4211, 0.6504], ["O", 0.5625, 0.7952, 0.7288], ["O", 0.4037, 0.9024, 0.7202], ["O", 0.2383, 0.2744, 0.519], ["Sc", 0.8977, 0.5106, 0.5772], ["O", 0.732, 0.5314, 0.2756], ["Sc", 0.6908, 0.8633, 0.6661], ["O", 0.9605, 0.0954, 0.8208], ["Sc", 0.8072, 0.5038, 0.4276], ["Mg", 0.6863, 0.4865, 0.7972], ["O", 0.3544, 0.4251, 0.4235], ["Mg", 0.7713, 0.6139, 0.6545], ["Sc", 0.4101, 0.1137, 0.3027], ["O", 0.2532, 0.0479, 0.5667], ["Mg", 0.615, 0.2649, 0.6181], ["Sc", 0.9021, 0.0873, 0.3995], ["O", 0.2126, 0.5576, 0.3626], ["O", 0.9272, 0.7329, 0.7016], ["O", 0.7865, 0.6736, 0.792], ["Mg", 0.2507, 0.6621, 0.5725], ["Mg", 0.4996, 0.6825, 0.2845], ["O", 0.2523, 0.5006, 0.5816], ["O", 0.2177, 0.2293, 0.6294], ["O", 0.5098, 0.8992, 0.4289], ["O", 0.1976, 0.8055, 0.4429], ["O", 0.6153, 0.235, 0.5447], ["Mg", 0.2367, 0.4686, 0.2977], ["Mg", 0.7822, 0.7173, 0.8655], ["Sc", 0.0539, 0.449, 0.7111], ["O", 0.4759, 0.5311, 0.5258], ["Sc", 0.3755, 0.5959, 0.3979], ["O", 0.7137, 0.7295, 0.629], ["Mg", 0.7714, 0.4118, 0.7057], ["O", 0.3919, 0.5136, 0.8935], ["Mg", 0.2587, 0.9736, 0.4096], ["Mg", 0.18, 0.6669, 0.8045], ["Sc", 0.0568, 0.3799, 0.5701], ["O", 0.0883, 0.1492, 0.4259], ["O", 0.0608, 0.3342, 0.6531], ["O", 0.1252, 0.7159, 0.7402], ["O", 0.0728, 0.558, 0.5521], ["O", 0.3188, 0.6434, 0.2602], ["O", 0.2198, 0.0412, 0.2787], ["Mg", 0.2759, 0.9023, 0.6014], ["Mg", 0.0238, 0.2283, 0.3065], ["O", 0.3273, 0.9286, 0.343], ["O", 0.914, 0.2646, 0.7417], ["O", 0.6838, 0.2321, 0.6827], ["Mg", 0.7351, 0.2119, 0.7809], ["O", 0.8059, 0.8607, 0.5288], ["Mg", 0.0555, 0.7271, 0.3975], ["Mg", 0.6443, 0.3843, 0.3209], ["O", 0.181, 0.9297, 0.6643], ["O", 0.2592, 0.559, 0.6989], ["Mg", 0.6632, 0.0396, 0.4555], ["Sc", 0.7686, 0.2452, 0.5158], ["O", 0.7042, 0.0309, 0.3719], ["O", 0.8193, 0.414, 0.3464], ["O", 0.5636, 0.1655, 0.3523], ["O", 0.6707, 0.0411, 0.5359], ["O", 0.9363, 0.6877, 0.6], ["O", 0.3353, 0.385, 0.7208], ["Mg", 0.1051, 0.5512, 0.4735], ["Sc", 0.8776, 0.0739, 0.7422], ["Mg", 0.7537, 0.2238, 0.3698], ["Sc", 0.8935, 0.6044, 0.3101], ["O", 0.1037, 0.9241, 0.7678], ["O", 0.6851, 0.2155, 0.4422], ["Sc", 0.976, 0.7377, 0.7829], ["Mg", 0.2891, 0.4721, 0.5046], ["H", 0.5587, 0.0497, 0.2423], ["H", 0.5386, 0.5391, 0.2318], ["H", 0.2, 0.0825, 0.2513], ["H", 0.287, 0.6416, 0.2254], ["H", 0.0119, 0.8338, 0.886], ["H", 0.688, 0.4806, 0.9034], ["H", 0.8801, 0.2842, 0.8921], ["H", 0.3294, 0.4942, 0.9203]]}, "structure_after_r2scan": {"lattice_angstrom": [[12.271, 0.0, 0.0], [-6.135, 10.627, 0.0], [0.0, 0.0, 25.325]], "sites_fractional": [["Mo", 0.1112, 0.6682, 0.0669], ["Te", 0.7776, 0.3331, 0.9955], ["Te", 0.7779, 0.3343, 0.1394], ["Mo", 0.2778, 0.9996, 0.0681], ["Te", 0.9444, 0.6667, 0.9954], ["Te", 0.9442, 0.6651, 0.1386], ["Mo", 0.108, 0.1661, 0.0686], ["Te", 0.7784, 0.8324, 0.9961], ["Te", 0.7766, 0.8312, 0.1385], ["Mo", 0.2772, 0.5002, 0.0669], ["Te", 0.9433, 0.1658, 0.9966], ["Te", 0.9419, 0.1663, 0.1395], ["Mo", 0.4421, 0.8367, 0.0673], ["Te", 0.1099, 0.4998, 0.9962], ["Te", 0.1105, 0.5004, 0.138], ["Mo", 0.4405, 0.3294, 0.068], ["Te", 0.1105, 0.0002, 0.9976], ["Te", 0.1091, 0.9985, 0.1387], ["Mo", 0.6109, 0.6675, 0.0669], ["Te", 0.2736, 0.3288, 0.9978], ["Te", 0.2764, 0.3343, 0.1396], ["Mo", 0.7784, 0.9991, 0.0675], ["Te", 0.4448, 0.6723, 0.9973], ["Te", 0.4448, 0.6691, 0.1368], ["Mo", 0.6119, 0.1692, 0.0675], ["Te", 0.2764, 0.835, 0.9956], ["Te", 0.276, 0.8329, 0.1396], ["Mo", 0.7796, 0.4989, 0.0667], ["Te", 0.4432, 0.1658, 0.9966], ["Te", 0.4441, 0.1661, 0.1396], ["Mo", 0.9432, 0.8313, 0.0676], ["Te", 0.6076, 0.4969, 0.9981], ["Te", 0.6115, 0.4981, 0.1367], ["Mo", 0.9423, 0.3321, 0.0675], ["Te", 0.6118, 0.0019, 0.9968], ["Te", 0.6116, 0.0011, 0.1379], ["Mg", 0.0901, 0.0212, 0.8248], ["O", 0.4151, 0.1817, 0.7131], ["O", 0.0371, 0.6513, 0.839], ["O", 0.9543, 0.5005, 0.6709], ["O", 0.9981, 0.5457, 0.4186], ["Mg", 0.2725, 0.7218, 0.3234], ["O", 0.9387, 0.2579, 0.3666], ["Sc", 0.5449, 0.4997, 0.4541], ["Mg", 0.7429, 0.6884, 0.2621], ["O", 0.0932, 0.913, 0.3703], ["O", 0.4662, 0.0497, 0.6207], ["O", 0.0073, 0.9763, 0.6204], ["O", 0.4074, 0.0559, 0.4628], ["Mg", 0.5193, 0.086, 0.6988], ["O", 0.3657, 0.8452, 0.5473], ["Sc", 0.3203, 0.526, 0.77], ["O", 0.8282, 0.8871, 0.7278], ["O", 0.878, 0.319, 0.5847], ["Mg", 0.4998, 0.6738, 0.8548], ["O", 0.8264, 0.4375, 0.5034], ["O", 0.7352, 0.5401, 0.8781], ["O", 0.8651, 0.1325, 0.4701], ["O", 0.0642, 0.1109, 0.7174], ["O", 0.0942, 0.6892, 0.3181], ["Mg", 0.0394, 0.2933, 0.8145], ["O", 0.5765, 0.6292, 0.2286], ["O", 0.3094, 0.634, 0.4697], ["O", 0.4581, 0.4882, 0.6317], ["Mg", 0.1432, 0.1179, 0.5635], ["Sc", 0.5286, 0.8992, 0.7768], ["O", 0.9739, 0.8606, 0.8675], ["O", 0.575, 0.6728, 0.4249], ["O", 0.8246, 0.0616, 0.6625], ["Sc", 0.4937, 0.3875, 0.6832], ["O", 0.82, 0.8891, 0.4112], ["Sc", 0.4398, 0.1764, 0.7916], ["Mg", 0.5505, 0.6462, 0.5904], ["O", 0.6669, 0.4844, 0.711], ["Mg", 0.0266, 0.1466, 0.6413], ["Mg", 0.3995, 0.3635, 0.5653], ["Mg", 0.2168, 0.2285, 0.7551], ["Mg", 0.8354, 0.0275, 0.5364], ["O", 0.7252, 0.5769, 0.4789], ["O", 0.1103, 0.4836, 0.7911], ["O", 0.6839, 0.7951, 0.8495], ["O", 0.4893, 0.5583, 0.7982], ["Mg", 0.5342, 0.9434, 0.5811], ["Sc", 0.0644, 0.6979, 0.6625], ["O", 0.8765, 0.6678, 0.3809], ["O", 0.2763, 0.1665, 0.8169], ["Mg", 0.6847, 0.7352, 0.7686], ["Sc", 0.6469, 0.8303, 0.3789], ["Mg", 0.8005, 0.9753, 0.843], ["Mg", 0.8492, 0.2332, 0.6561], ["O", 0.4661, 0.2753, 0.6111], ["Mg", 0.9439, 0.4708, 0.8281], ["O", 0.4165, 0.5268, 0.3242], ["O", 0.3341, 0.1696, 0.3843], ["Sc", 0.3858, 0.3545, 0.341], ["O", 0.6081, 0.4064, 0.3957], ["O", 0.7271, 0.4529, 0.6076], ["Mg", 0.7595, 0.755, 0.467], ["O", 0.4693, 0.7776, 0.3403], ["Mg", 0.6643, 0.4193, 0.5312], ["O", 0.0632, 0.394, 0.2824], ["Sc", 0.3073, 0.1223, 0.6426], ["Mg", 0.1481, 0.1024, 0.3543], ["Sc", 0.397, 0.3853, 0.8363], ["Mg", 0.0574, 0.2218, 0.4856], ["O", 0.5311, 0.7988, 0.6213], ["O", 0.7064, 0.7818, 0.3153], ["O", 0.9725, 0.0475, 0.328], ["O", 0.5294, 0.3464, 0.8161], ["O", 0.2402, 0.7398, 0.6368], ["O", 0.3816, 0.7193, 0.8139], ["O", 0.7995, 0.4023, 0.7812], ["O", 0.2114, 0.2797, 0.3156], ["Sc", 0.5161, 0.9657, 0.3507], ["O", 0.0065, 0.17, 0.5618], ["Sc", 0.53, 0.2217, 0.4232], ["Sc", 0.0162, 0.9245, 0.6954], ["Mg", 0.8899, 0.8161, 0.5839], ["Mg", 0.1236, 0.8614, 0.2995], ["Sc", 0.9033, 0.8569, 0.3469], ["O", 0.4745, 0.2941, 0.2918], ["Sc", 0.0195, 0.4459, 0.3517], ["O", 0.5499, 0.0991, 0.7828], ["O", 0.2262, 0.3567, 0.8108], ["Mg", 0.2802, 0.2436, 0.4468], ["O", 0.4969, 0.0171, 0.266], ["Mg", 0.2446, 0.8904, 0.7306], ["Sc", 0.3597, 0.825, 0.4701], ["O", 0.4864, 0.3094, 0.4911], ["O", 0.7241, 0.0299, 0.7901], ["Sc", 0.4358, 0.1388, 0.5335], ["O", 0.9327, 0.7783, 0.28], ["O", 0.9002, 0.2993, 0.8544], ["Mg", 0.3884, 0.7503, 0.6778], ["O", 0.1054, 0.3933, 0.492], ["Sc", 0.2733, 0.421, 0.6515], ["O", 0.5726, 0.7957, 0.7292], ["O", 0.4128, 0.9016, 0.7219], ["O", 0.2449, 0.2724, 0.518], ["Sc", 0.9056, 0.5091, 0.5764], ["O", 0.7353, 0.5289, 0.2738], ["Sc", 0.7012, 0.8634, 0.666], ["O", 0.9736, 0.095, 0.8211], ["Sc", 0.8118, 0.5023, 0.4269], ["Mg", 0.6982, 0.4866, 0.7975], ["O", 0.3619, 0.4237, 0.422], ["Mg", 0.7803, 0.6137, 0.6538], ["Sc", 0.4134, 0.1133, 0.3029], ["O", 0.2629, 0.0482, 0.5674], ["Mg", 0.6211, 0.2602, 0.6177], ["Sc", 0.9087, 0.0878, 0.3986], ["O", 0.2166, 0.556, 0.3621], ["O", 0.9374, 0.7323, 0.7011], ["O", 0.7983, 0.6733, 0.7925], ["Mg", 0.2598, 0.6624, 0.5727], ["Mg", 0.5036, 0.6848, 0.2843], ["O", 0.2616, 0.4997, 0.5818], ["O", 0.2286, 0.2317, 0.6289], ["O", 0.517, 0.9004, 0.428], ["O", 0.2045, 0.8037, 0.4409], ["O", 0.622, 0.2337, 0.5439], ["Mg", 0.2415, 0.4693, 0.2969], ["Mg", 0.793, 0.7166, 0.8656], ["Sc", 0.0626, 0.4501, 0.7123], ["O", 0.4827, 0.5286, 0.5257], ["Sc", 0.381, 0.5947, 0.3974], ["O", 0.7233, 0.7298, 0.6283], ["Mg", 0.7797, 0.4116, 0.705], ["O", 0.4205, 0.5123, 0.8965], ["Mg", 0.2644, 0.9721, 0.4082], ["Mg", 0.1903, 0.6666, 0.8059], ["Sc", 0.0662, 0.3794, 0.5701], ["O", 0.0957, 0.1493, 0.4245], ["O", 0.0687, 0.3346, 0.6535], ["O", 0.1329, 0.7105, 0.7403], ["O", 0.0821, 0.5587, 0.552], ["O", 0.3209, 0.6447, 0.2602], ["O", 0.2249, 0.0383, 0.2763], ["Mg", 0.2868, 0.9039, 0.6021], ["Mg", 0.0305, 0.2286, 0.3059], ["O", 0.3339, 0.9286, 0.3423], ["O", 0.9254, 0.2643, 0.7427], ["O", 0.6943, 0.2322, 0.6825], ["Mg", 0.7494, 0.2137, 0.7824], ["O", 0.8191, 0.8632, 0.5272], ["Mg", 0.06, 0.7261, 0.3968], ["Mg", 0.6491, 0.3812, 0.3198], ["O", 0.1914, 0.9313, 0.6655], ["O", 0.267, 0.5582, 0.7001], ["Mg", 0.6705, 0.0403, 0.4547], ["Sc", 0.7768, 0.2458, 0.5151], ["O", 0.7106, 0.0313, 0.3711], ["O", 0.8257, 0.4145, 0.345], ["O", 0.5707, 0.1662, 0.3509], ["O", 0.6784, 0.0411, 0.5352], ["O", 0.9447, 0.6867, 0.5999], ["O", 0.3431, 0.3838, 0.7221], ["Mg", 0.1134, 0.5518, 0.4726], ["Sc", 0.8878, 0.0739, 0.7419], ["Mg", 0.7599, 0.2236, 0.3687], ["Sc", 0.8969, 0.6029, 0.3092], ["O", 0.1116, 0.9196, 0.7693], ["O", 0.6923, 0.2165, 0.4411], ["Sc", 0.9855, 0.7331, 0.7815], ["Mg", 0.2973, 0.4726, 0.5041], ["H", 0.5715, 0.0605, 0.2446], ["H", 0.5392, 0.5396, 0.2346], ["H", 0.2041, 0.0819, 0.2502], ["H", 0.2855, 0.6432, 0.2263], ["H", 0.0198, 0.8256, 0.8849], ["H", 0.683, 0.4797, 0.904], ["H", 0.877, 0.2727, 0.8903], ["H", 0.349, 0.4863, 0.9193]]}, "definitions": "The barrier for holes is the channel's valence edge less the insulator's, and that for electrons is the insulator's conduction edge less the channel's. By our own rule, the glass's valence edge passes over one filled level for every 20 anions, which in oxides usually puts it 0.2 to 0.7 eV under the highest, and with nitrogen can put it further. Its conduction edge passes over up to as many empty levels that are spread over fewer than ten atoms.", "run_times": ["r²SCAN and HSE06 on the channel in our DFT code, 2 runs (3 to 12 atoms): 17 to 235 s each on 16 vCPUs (AMD EPYC, Intel Xeon).", "melt, quench and vibrations of the glass with PET-MAD, 6 runs (121 atoms): 1,260 to 1,463 s each on 4 vCPUs (Intel Xeon).", "r²SCAN relaxation of the glass in our DFT code, 6 runs (121 atoms): 121 to 938 s each on 16 vCPUs (AMD EPYC).", "levels of the glass in our DFT code, once with HSE06 and twice with dielectric-dependent PBE0, 6 runs (121 atoms): 305 to 726 s each on 16 vCPUs (AMD EPYC, Intel Xeon).", "melt and quench of the film with PET-MAD, 16 runs (177 atoms): 2,925 to 3,679 s each on 4 vCPUs (AMD EPYC).", "relaxation of the sheet on the film with PET-MAD and D3, 16 runs (213 atoms): 441 to 1,087 s each on 4 vCPUs (AMD EPYC, Intel Xeon).", "r²SCAN+rVV10 relaxation of the stack in our DFT code, 16 runs (213 atoms): 95 to 365 s each on 16 vCPUs (AMD EPYC, Intel Xeon)."]}